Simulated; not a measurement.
{"material": "amorphous Zr₅₇Mg₄₃ oxide", "family": "amorphous high-κ oxides", "design": {"base": "Zr", "second": "Mg", "second_percent": 43, "third": null, "third_percent": 0, "fourth": null, "fourth_percent": 0, "nitrogen": 0}, "nominal_atomic_percent": {"Mg": 16.73, "O": 61.09, "Zr": 22.18}, "method": "One cell of this glass, which learned potentials quenched from the melt and DFT then relaxed. One cell's values scatter about the glass's. Springs kept the hot anions from pairing. So fast a quench leaves more disorder than a real glass has, and the composition may really crystallise or unmix. VASP then calculated the cells in r²SCAN+rVV10 at one k-point, without spin. A learned potential proposes how the ions follow a strain or a field, and directions in which it slides are pinned. That can leave one cell's modulus a fifth too high. The moduli are Voigt's averages, an upper bound. Neighbours are counted within 1.32 times the cation's usual distance to its three nearest anions, and their means are over the cations. The mean bond length averages each kind of bond's median. The formation energy is from the elements' crystals and molecules, with no correction. The electrons' responses are plain r²SCAN's. The spectrum is of independent electrons on a finer mesh, with the empty bands raised by HSE06's shift. Tauc's line is fitted where α is 30,000 to 200,000 per cm, and no gap is given where it ends well below the cells' lowest transitions. The index is at 633 nm, from ε∞ in a finite field, with that spectrum's dispersion.", "check_against_measurements": {"summary": "Against measurements on dense films and bulk glasses of oxides and oxynitrides, this method's mean error, and its root-mean-square error in a change, were: density 1% low and 5% (45 cases); Young's modulus 18% low and 21% (29 cases); index 1% high and 3% (34 cases); dielectric constant κ 3% low and 37% (76 cases); Tauc gap 13% low and 23% (31 cases, and 1 with no value). Over amorphous materials of all sorts, they were 1% high and 2% for 50 bond lengths, and 1% high and 13% for 53 coordination numbers. No formation energy or thermal conductivity was compared.", "properties": {"density": {"bar": "met", "least_change_taken_as_resolved": "12%"}, "Young's modulus": {"bar": "missed, with an error in a change of 21% (23% among films), against a bar of 11% and 64% for predicting no change", "least_change_taken_as_resolved": "26%"}, "refractive index": {"bar": "missed, with an error in a change of 4.1% among films, against a bar of 3.5% and 19% for predicting no change", "least_change_taken_as_resolved": "7%"}, "dielectric constant κ": {"bar": "missed, with an error in a change of 37% (45% among films), against a bar of 15% and 90% for predicting no change", "least_change_taken_as_resolved": "57%"}, "Tauc gap": {"bar": "missed, with an error in a change of 23%, against a bar of 9% and 39% for predicting no change", "least_change_taken_as_resolved": "26%"}, "mean bond length": {"bar": "missed, with an error in a change of 2.7% among films, against a bar of 2% and 22% for predicting no change", "least_change_taken_as_resolved": "4%"}, "mean coordination number": {"bar": "missed, with an error in a change of 13% (15% among films), against a bar of 10% and 69% for predicting no change", "least_change_taken_as_resolved": "17%"}}}, "known_limit": "In the comparison with measurements, five of nine films with much La or Zr had a calculated κ of 1.6 to 1.8 times the measured one, though two of LaLuO₃ had a third too little. So a rise in κ that comes from adding either may not be real.", "atoms_in_the_cell": {"Mg": 17, "O": 61, "Zr": 22}, "density_g_per_cm3": 4.668, "youngs_modulus_gpa": 131.998, "mean_coordination": 5.769, "mean_bond_length_angstrom": 2.092, "formation_energy_ev_per_atom": -3.407, "static_dielectric_constant": 18.088, "refractive_index": 2.018, "tauc_gap_ev": 5.333, "bulk_modulus_gpa": 114.034, "shear_modulus_gpa": 50.494, "electronic_dielectric_constant": 3.948, "hse06_gap_between_levels_at_gamma_ev": 5.314, "failures": [], "structure_from_the_learned_potential": {"cubic_cell_side_angstrom": 10.647, "positions_angstrom": {"Mg": [[10.451, 4.512, 5.275], [4.341, 10.412, 7.704], [5.22, 7.706, 10.511], [2.382, 8.793, 5.579], [3.441, 5.521, 5.31], [4.102, 0.227, 4.093], [6.314, 4.923, 9.246], [7.963, 8.094, 1.056], [0.658, 6.971, 7.715], [8.861, 5.031, 2.205], [10.111, 2.054, 3.214], [10.16, 3.273, 0.282], [8.886, 7.129, 4.093], [5.573, 3.003, 3.595], [4.784, 2.347, 9.269], [1.771, 1.731, 9.452], [5.084, 2.222, 6.466]], "O": [[2.428, 3.9, 5.943], [10.44, 2.56, 5.406], [2.998, 3.305, 9.4], [8.843, 9.937, 9.15], [2.388, 5.702, 8.8], [7.119, 6.696, 4.942], [9.856, 6.538, 9.181], [4.891, 7.689, 3.725], [0.149, 5.174, 7.074], [5.446, 3.852, 7.632], [2.727, 6.131, 3.641], [8.179, 2.757, 7.987], [0.108, 3.582, 9.123], [1.213, 0.943, 3.546], [6.531, 2.848, 5.359], [9.734, 8.584, 0.562], [8.807, 1.583, 10.422], [4.927, 6.423, 6.5], [7.079, 7.811, 10.062], [8.07, 4.305, 10.186], [3.747, 0.757, 1.915], [3.522, 0.636, 9.525], [4.14, 9.019, 0.94], [2.745, 4.062, 1.542], [6.74, 4.218, 2.403], [1.058, 10.218, 5.834], [9.239, 9.038, 3.921], [7.479, 5.905, 7.916], [4.815, 6.189, 9.372], [8.464, 1.408, 4.117], [3.634, 2.256, 3.943], [1.332, 9.757, 1.099], [2.329, 6.547, 0.832], [6.062, 10.065, 4.464], [9.057, 3.13, 1.896], [2.196, 7.05, 6.45], [10.517, 5.342, 0.988], [8.817, 0.548, 6.901], [6.254, 1.318, 10.321], [6.941, 9.608, 1.666], [5.366, 3.782, 10.601], [0.919, 1.832, 0.66], [5.171, 4.83, 4.469], [0.818, 10.639, 9.23], [10.079, 5.609, 3.754], [9.966, 8.343, 7.216], [1.502, 1.939, 7.458], [8.546, 4.408, 6.086], [2.67, 9.307, 3.711], [1.579, 8.098, 9.235], [4.823, 6.408, 1.418], [4.222, 8.796, 9.033], [6.36, 1.469, 2.343], [3.662, 0.881, 6.069], [6.963, 8.723, 7.14], [5.825, 1.031, 7.839], [0.897, 7.643, 2.531], [7.874, 6.724, 2.377], [4.11, 8.89, 6.465], [1.007, 3.466, 3.327], [9.697, 0.2, 2.179]], "Zr": [[2.621, 9.599, 10.166], [7.243, 2.914, 0.866], [3.578, 4.978, 10.544], [10.096, 0.006, 0.185], [5.824, 8.277, 5.559], [6.464, 4.908, 6.171], [8.486, 2.316, 5.897], [7.675, 0.945, 8.711], [1.934, 1.88, 5.447], [10.498, 10.222, 7.396], [3.238, 7.725, 2.461], [5.402, 0.153, 1.07], [9.152, 4.615, 8.297], [0.536, 9.605, 3.074], [8.186, 7.883, 8.434], [3.67, 7.18, 7.915], [0.41, 7.156, 0.141], [7.772, 10.41, 3.377], [2.333, 2.194, 2.214], [1.701, 4.005, 7.858], [1.237, 5.331, 2.583], [6.011, 6.066, 3.016]]}}, "structure_relaxed_by_dft": {"cubic_cell_side_angstrom": 10.65, "positions_angstrom": {"Mg": [[10.456, 4.505, 5.264], [4.35, 10.419, 7.703], [5.219, 7.704, 10.522], [2.389, 8.797, 5.582], [3.441, 5.53, 5.305], [4.107, 0.221, 4.101], [6.322, 4.947, 9.261], [7.964, 8.1, 1.06], [0.653, 6.969, 7.71], [8.864, 5.044, 2.183], [10.11, 2.052, 3.203], [10.161, 3.267, 0.276], [8.882, 7.13, 4.094], [5.573, 3.003, 3.599], [4.795, 2.359, 9.274], [1.771, 1.739, 9.46], [5.088, 2.22, 6.474]], "O": [[2.455, 3.906, 5.953], [10.455, 2.553, 5.434], [3.005, 3.305, 9.406], [8.843, 9.932, 9.157], [2.375, 5.708, 8.821], [7.116, 6.691, 4.94], [9.863, 6.535, 9.177], [4.891, 7.693, 3.73], [0.155, 5.169, 7.065], [5.452, 3.858, 7.639], [2.733, 6.122, 3.631], [8.18, 2.757, 7.989], [0.112, 3.578, 9.123], [1.2, 0.944, 3.546], [6.526, 2.844, 5.359], [9.737, 8.584, 0.559], [8.813, 1.584, 10.419], [4.926, 6.423, 6.506], [7.078, 7.791, 10.072], [8.083, 4.306, 10.191], [3.745, 0.761, 1.914], [3.53, 0.648, 9.545], [4.144, 9.018, 0.948], [2.715, 4.058, 1.529], [6.74, 4.219, 2.404], [1.069, 10.22, 5.857], [9.24, 9.038, 3.908], [7.487, 5.903, 7.914], [4.809, 6.196, 9.371], [8.474, 1.418, 4.117], [3.633, 2.256, 3.94], [1.33, 9.745, 1.097], [2.332, 6.565, 0.829], [6.071, 10.06, 4.471], [9.063, 3.137, 1.894], [2.197, 7.05, 6.448], [10.522, 5.352, 0.978], [8.817, 0.546, 6.903], [6.261, 1.328, 10.327], [6.938, 9.614, 1.664], [5.374, 3.793, 10.61], [0.911, 1.818, 0.66], [5.169, 4.831, 4.469], [0.828, 10.641, 9.224], [10.078, 5.608, 3.746], [9.954, 8.338, 7.21], [1.529, 1.951, 7.467], [8.549, 4.403, 6.078], [2.665, 9.312, 3.712], [1.583, 8.107, 9.218], [4.819, 6.402, 1.418], [4.22, 8.806, 9.039], [6.361, 1.471, 2.347], [3.672, 0.88, 6.067], [6.962, 8.725, 7.158], [5.82, 1.043, 7.856], [0.896, 7.635, 2.543], [7.87, 6.728, 2.379], [4.112, 8.894, 6.472], [1.009, 3.468, 3.35], [9.695, 0.201, 2.168]], "Zr": [[2.621, 9.612, 10.168], [7.243, 2.918, 0.867], [3.573, 4.98, 10.553], [10.1, 0.008, 0.18], [5.826, 8.272, 5.569], [6.464, 4.906, 6.174], [8.491, 2.316, 5.897], [7.681, 0.947, 8.714], [1.938, 1.892, 5.45], [10.493, 10.216, 7.4], [3.239, 7.732, 2.463], [5.401, 0.16, 1.065], [9.164, 4.612, 8.29], [0.528, 9.603, 3.066], [8.194, 7.879, 8.444], [3.664, 7.186, 7.926], [0.417, 7.162, 0.131], [7.777, 10.424, 3.369], [2.325, 2.19, 2.226], [1.71, 4.009, 7.86], [1.229, 5.342, 2.584], [6.011, 6.063, 3.02]]}}, "run_times": ["melt and quench on the learned potential PET-MAD-S 1.6 (with VASP's single points, to correct its pressure), 6 runs (98 to 100 atoms): 8,895 to 13,829 s each on 4 vCPUs (AMD EPYC).", "r²SCAN+rVV10 relaxation in VASP, 6 runs (98 to 100 atoms): 298 to 474 s each on 16 vCPUs (AMD EPYC, Intel Xeon).", "r²SCAN response to a field in VASP, 4 runs (98 to 100 atoms): 717 to 1,992 s each on 16 vCPUs (AMD EPYC, Intel Xeon).", "r²SCAN+rVV10 force constants in VASP, 4 runs (98 to 100 atoms): 349 to 660 s each on 16 vCPUs (AMD EPYC, Intel Xeon).", "r²SCAN+rVV10 elastic constants in VASP, 6 runs (98 to 100 atoms): 895 to 1,133 s each on 16 vCPUs (AMD EPYC).", "HSE06 levels in VASP, 4 runs (98 to 100 atoms): 151 to 298 s each on 16 vCPUs (AMD EPYC, Intel Xeon).", "r²SCAN optical spectrum in VASP, 4 runs (98 to 100 atoms): 673 to 808 s each on 16 vCPUs (AMD EPYC)."]}